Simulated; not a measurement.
{"formula": "C9H10AsNO4", "space_group": "P-1", "property": "band gap under pressure", "method": {"name": "r²SCAN+rVV10, from cells of slightly less and more volume with the shape and atoms relaxed, at 0 K", "program": "dft", "known_error": "In our tests of r²SCAN on nine mostly stiff crystals without moments, the gap's dE/d ln V was on average 1.0 eV from the measured one and its dE/dP 7 meV per GPa, though a soft crystal's error per GPa can be many times that."}, "notes": ["Its molecules, chains or layers are only weakly bound to one another, so the modulus, and any slope per GPa, is rough.", "The remaining notes are on the crystal's structure and ground state.", "In a crystal of molecules, the gap in r²SCAN+rVV10 was typically 35 to 45% narrower than by G₀W₀ in our tests."], "caution": "Some of these results are doubtful; see the notes after them.", "values": {"gap_slope_with_pressure_meV_per_GPa": -31.2, "gap_slope_with_log_volume_eV": 0.42, "least_direct_gap_slope_with_log_volume_eV": 0.49, "hydrostatic_bulk_modulus_GPa": 13.4}, "structure": {"cell": {"a": 7.976, "b": 8.021, "c": 8.256, "alpha": 96.97, "beta": 100.37, "gamma": 108.9}, "sites": [["C", "2i", 0.0108, 0.1678, 0.3573], ["C", "2i", 0.0293, 0.0011, 0.744], ["C", "2i", 0.0971, 0.8239, 0.0742], ["C", "2i", 0.1166, 0.794, 0.5648], ["C", "2i", 0.2029, 0.1302, 0.7648], ["C", "2i", 0.2727, 0.8397, 0.0318], ["C", "2i", 0.2878, 0.9235, 0.586], ["C", "2i", 0.2926, 0.709, 0.93], ["C", "2i", 0.3289, 0.0908, 0.6853], ["H", "2i", 0.0823, 0.6643, 0.4857], ["H", "2i", 0.1355, 0.4615, 0.1611], ["H", "2i", 0.1797, 0.585, 0.8735], ["H", "2i", 0.2323, 0.0685, 0.2255], ["H", "2i", 0.2359, 0.2615, 0.8391], ["H", "2i", 0.3866, 0.8916, 0.5259], ["H", "2i", 0.3871, 0.9629, 0.0894], ["H", "2i", 0.4122, 0.5676, 0.6213], ["H", "2i", 0.423, 0.7218, 0.9011], ["H", "2i", 0.461, 0.1948, 0.7016], ["As", "2i", 0.2345, 0.3604, 0.3872], ["O", "2i", 0.0457, 0.3064, 0.9849], ["O", "2i", 0.1993, 0.5231, 0.2788], ["O", "2i", 0.2856, 0.4698, 0.5905], ["O", "2i", 0.3956, 0.2912, 0.3336], ["N", "2i", 0.107, 0.9682, 0.1857]], "relaxed_in": "r²SCAN+rVV10", "starting_structure": "a measured one from the Crystallography Open Database"}, "ground_state": {"method": "r²SCAN+rVV10", "program": "dft", "energy_above_hull_meV_per_atom": 225, "band_gap_eV": 3.21, "magnetic_order": "none"}, "notes_on_the_results": {"notes": ["With 2% less and more volume (steps of 0.02 in ln V), and the shape and atoms relaxed, the pressure changes by +0.29 and −0.24 GPa, which is a bulk modulus of 13.4 GPa. Each 1% of volume changes a by 0.38%, b by 0.45% and c by 0.34%, and the angles too.", "The r²SCAN+rVV10 gap changes by −8 meV when squeezed and by +8 meV when stretched, so dE/d ln V is 0.42 eV and dE/dP is −31.2 meV per GPa.", "The least direct gap changes by −10 meV when squeezed and by +10 meV when stretched, so its dE/d ln V is 0.49 eV and its dE/dP is −36.4 meV per GPa.", "A slope of under 1 eV in the volume is within the method's error, so even its sign is unsure.", "The remaining notes are on the crystal's structure and ground state.", "Its volume ends 8% smaller than in the measured structure from which it began. The calculation leaves out thermal and zero-point expansion."]}, "run_times": {"this_property": ["r²SCAN+rVV10 relaxation in a fixed cell, 11 runs (50 atoms, 96 k-points): from 42 s (1 step) to 4.2 min (10 steps) on 16 vCPUs (Intel Xeon), summing to 24 min.", "r²SCAN+rVV10 single point with band energies, 3 runs (50 atoms, 3×3×3 k-mesh, bands at 54 k-points): 17 to 31 s each on 16 vCPUs (Intel Xeon), summing to 66 s.", "Together these used 6.8 vCPU-hours."]}}